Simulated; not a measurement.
{"material": "amorphous SiO₂/largely crystalline HfO₂ with an oxide layer of 75% Yb and 25% Ta", "family": "dipole layers between amorphous silica and largely crystalline hafnia", "design": {"dopant": "Yb", "codopant": "Ta", "share": 25}, "added_cations_1e14_per_cm2": {"Ta": 1.81, "Yb": 5.44}, "method": "Learned potentials made this structure. NEP89 quenched the two films, and PET-MAD relaxed them, and then, with every mass set to 25 u, melted the middle of the stack at 5000 K, held it at 3200 K for 4.5 ps, cooled it to 1400 K in 9 ps and then to 100 K, and relaxed it. r²SCAN in VASP at 420 eV (PAW, Γ point, dipole correction) then relaxed it for up to 12 steps, towards 0.12 eV/Å. Atoms tagged 0 stayed where the potentials put them, and those tagged 2 moved as one body. A threshold shift is the vacuum step of a blank, which is the same stack with a layer of HfO₂, less this stack's. The learned potential is poor for open 4f shells, so it melted Lu in place of Yb, and only the DFT relaxation tells the two apart. There Yb is trivalent, with its 4f electrons held in the core, so their levels are left out of the gap. Our DFT code has no PAW file of Eu, Gd or Yb with 4f in the core, so VASP calculated these cells. The undoped ones are our DFT code's.", "check_against_measurements": "This method missed its check: for six elements, differences between mean shifts were 0.32 V off, where 0.25 was allowed and predicting no change gives 0.44. That supports a large change's direction, and not its size. The other quantities are unchecked. No measured shift was compared for Yb.", "limits": "There is no silicon channel, gate metal or fixed charge, and the layer was put at the interface by hand. The potentials have no explicit long-range electrostatics. PET-MAD's energies favour large dipoles more than r²SCAN's do, so it probably exaggerates differences between layers. The slab's free faces can set its gap. The melt's height is fixed by an assumed volume for each oxide, which the added thickness mostly repeats.", "note": "This is one small glass. Its step scatters from glass to glass by 0.6 to 1.2 V, depending on the layer, so only the mean of many is a prediction. A state's shares are of its weight inside VASP's PAW spheres, and another division would give other shares.", "zero_of_the_shifts": "The blank only adds HfO₂ to HfO₂, which should shift nothing, yet its vacuum step lies 0.26 ± 0.05 V from that of the stack with no layer, for an unknown cause. So the zero of these shifts is unsure by about that much, and those from the blank were mostly more negative than the measured ones.", "threshold_shift_of_all_cells_V": {"mean": 0.003, "standard_error": 0.075, "cells": 128, "mean_from_the_stack_with_no_layer": 0.268}, "r2SCAN": {"vacuum_step_hafnia_less_silica_eV": -1.727, "slab_gap_eV": 4.077, "highest_filled_state_shares": {"O": 0.88, "Si": 0.0, "Hf": 0.11, "Yb": 0.01, "Ta": 0.0}, "lowest_empty_state_shares": {"O": 0.14, "Si": 0.0, "Hf": 0.25, "Yb": 0.06, "Ta": 0.56}, "threshold_shift_V": 0.299, "largest_force_left_eV_per_angstrom": 0.269, "dopants": {"Ta": {"effective_coordination_number": 5.31, "oxygen_bond_angstrom": 1.95, "share_of_its_oxygens_on_Si": 0.09, "share_of_its_oxygens_on_Hf": 0.82}, "Yb": {"effective_coordination_number": 4.61, "oxygen_bond_angstrom": 2.154, "share_of_its_oxygens_on_Si": 0.56, "share_of_its_oxygens_on_Hf": 0.52}}, "Si_O_Si_bridges": 41, "oxygens_on_one_Si": 14, "O_O_bonds": 0}, "structure_from_the_learned_potentials": {"cell_angstrom": [10.5, 10.5, 29.0], "elements": "O Si Si Si O O O Si O O O Si Si O Si O Si Si Si O Si O O Si O O O Si Si O O O O O Si O O Si O O Si O O O O Si O O Si O O O O Si O Si O O O Si Si O O Si O O O O O O O O O O O O O O O Hf O O O Hf O O O Hf O O Hf O Hf O O O O Hf O O O Hf O O Hf O O Hf Hf Hf O O O Hf O Hf O O O O O Hf Hf Hf Hf O O O Hf Hf O O Hf O O O Hf Hf Hf O Hf O O O Yb Yb O Ta O Yb O O Yb O O Ta O O Yb O O Yb O O O O", "tags": "0011110000011011100100011010011000111010011111001101010011111000110111101221211111121212122121112112222112212112212122121212211112221222112122211111111111111111111111", "positions_angstrom": [[3.377, 3.662, 5.781], [4.443, 4.417, 6.765], [7.266, 6.752, 8.887], [3.836, 1.2, 14.651], [9.614, 6.124, 10.859], [0.662, 4.513, 12.141], [4.053, 10.207, 8.23], [3.452, 9.07, 7.227], [10.32, 10.194, 5.595], [0.429, 7.787, 6.878], [9.6, 4.135, 7.093], [3.533, 7.067, 13.83], [4.914, 0.212, 9.476], [0.727, 4.237, 5.138], [6.95, 3.397, 11.776], [4.558, 1.769, 9.627], [3.6, 9.697, 12.144], [1.226, 7.245, 8.227], [0.24, 4.218, 8.211], [3.902, 4.179, 10.846], [5.361, 7.169, 6.71], [0.87, 9.965, 8.05], [9.397, 2.346, 5.104], [10.449, 7.53, 11.004], [0.634, 1.001, 10.111], [4.699, 8.564, 6.323], [6.259, 4.58, 12.752], [9.644, 3.925, 5.506], [10.428, 0.563, 8.725], [8.714, 5.205, 16.418], [8.553, 3.815, 11.682], [4.219, 6.012, 6.642], [7.773, 5.666, 7.737], [6.551, 6.678, 5.718], [1.218, 0.771, 11.635], [6.296, 3.479, 10.267], [10.262, 3.804, 9.693], [0.819, 9.331, 6.55], [9.683, 8.749, 11.677], [2.749, 7.837, 8.065], [1.814, 3.294, 5.984], [1.055, 7.168, 12.146], [2.022, 9.818, 11.817], [5.105, 0.851, 15.607], [0.029, 5.872, 14.331], [8.28, 9.009, 12.5], [6.019, 4.172, 6.373], [0.948, 5.666, 8.323], [7.746, 9.622, 9.66], [6.433, 10.349, 9.055], [9.992, 1.498, 7.472], [3.933, 8.079, 12.58], [1.41, 1.772, 5.574], [4.733, 3.38, 9.718], [2.364, 9.515, 6.099], [7.235, 5.285, 6.228], [4.11, 0.171, 13.354], [2.424, 1.822, 11.702], [0.668, 7.856, 9.624], [9.821, 4.534, 11.064], [0.978, 5.878, 13.056], [4.112, 3.984, 8.29], [5.928, 7.349, 8.237], [10.37, 1.303, 5.89], [6.879, 6.16, 10.304], [0.234, 0.99, 12.888], [1.483, 3.366, 7.582], [8.153, 8.124, 9.102], [4.506, 9.902, 10.832], [3.506, 9.567, 17.949], [8.999, 0.017, 9.25], [8.346, 4.826, 5.111], [8.908, 9.429, 19.919], [3.427, 5.372, 22.078], [10.426, 0.121, 22.075], [6.876, 9.642, 18.112], [6.926, 7.899, 21.888], [1.821, 5.23, 16.414], [10.312, 3.097, 15.531], [10.397, 8.042, 19.665], [2.322, 1.141, 15.138], [10.453, 4.672, 18.113], [0.926, 7.296, 17.825], [10.427, 3.898, 23.464], [1.684, 6.769, 20.212], [8.675, 2.604, 23.836], [4.87, 6.608, 20.18], [1.676, 1.235, 22.358], [6.932, 1.727, 18.131], [5.176, 7.857, 23.844], [3.427, 3.897, 23.461], [8.628, 1.036, 16.023], [5.178, 1.234, 22.358], [4.065, 2.87, 14.143], [8.709, 6.733, 20.309], [8.675, 1.586, 20.179], [3.425, 2.646, 21.875], [7.189, 8.316, 19.664], [6.877, 3.126, 15.067], [1.68, 5.044, 23.895], [3.426, 0.119, 22.072], [8.677, 6.49, 22.375], [1.676, 2.604, 23.829], [3.509, 6.956, 18.079], [2.275, 8.331, 16.839], [8.677, 10.301, 23.892], [10.427, 5.374, 22.082], [8.49, 5.74, 18.434], [10.426, 9.154, 23.471], [5.236, 0.294, 18.447], [6.924, 4.306, 18.169], [5.177, 2.603, 23.83], [10.419, 2.649, 21.877], [1.775, 0.482, 18.425], [5.177, 5.043, 23.894], [5.387, 4.332, 14.712], [10.418, 7.901, 21.889], [8.674, 7.858, 23.85], [7.618, 7.626, 12.984], [6.925, 2.647, 21.876], [7.368, 9.562, 11.245], [8.676, 1.237, 22.361], [1.848, 5.523, 18.508], [5.179, 6.486, 22.372], [6.928, 3.896, 23.463], [6.784, 2.01, 12.539], [5.264, 4.037, 19.945], [6.646, 6.771, 18.414], [7.01, 2.909, 19.806], [3.427, 9.152, 23.467], [6.929, 5.372, 22.08], [1.678, 10.299, 23.889], [10.415, 2.949, 19.797], [5.176, 10.299, 23.89], [1.674, 7.858, 23.842], [8.678, 5.045, 23.896], [3.531, 8.136, 19.795], [3.454, 2.927, 19.808], [6.927, 9.152, 23.47], [1.711, 1.521, 20.23], [1.677, 6.487, 22.372], [6.928, 0.119, 22.075], [3.424, 7.897, 21.887], [3.507, 4.396, 18.365], [8.661, 0.325, 18.233], [6.985, 0.974, 14.355], [3.474, 1.6, 18.264], [5.214, 5.398, 18.436], [5.235, 1.467, 20.161], [6.104, 6.649, 12.116], [8.394, 10.045, 13.71], [1.557, 9.334, 19.591], [2.83, 3.577, 12.415], [1.008, 9.919, 16.785], [5.211, 9.277, 19.896], [0.064, 4.855, 15.975], [9.026, 7.673, 18.153], [1.658, 4.016, 19.954], [8.105, 3.024, 16.629], [4.917, 6.287, 14.055], [5.154, 5.107, 16.518], [0.177, 0.914, 14.967], [2.57, 5.719, 13.452], [8.718, 4.097, 19.834], [0.039, 1.636, 18.219], [2.806, 7.879, 14.991]]}, "structure_after_r2SCAN": {"cell_angstrom": [10.5, 10.5, 29.0], "elements": "O Si Si Si O O O Si O O O Si Si O Si O Si Si Si O Si O O Si O O O Si Si O O O O O Si O O Si O O Si O O O O Si O O Si O O O O Si O Si O O O Si Si O O Si O O O O O O O O O O O O O O O Hf O O O Hf O O O Hf O O Hf O Hf O O O O Hf O O O Hf O O Hf O O Hf Hf Hf O O O Hf O Hf O O O O O Hf Hf Hf Hf O O O Hf Hf O O Hf O O O Hf Hf Hf O Hf O O O Yb Yb O Ta O Yb O O Yb O O Ta O O Yb O O Yb O O O O", "tags": "0011110000011011100100011010011000111010011111001101010011111000110111101221211111121212122121112112222112212112212122121212211112221222112122211111111111111111111111", "positions_angstrom": [[3.377, 3.662, 5.781], [4.443, 4.417, 6.765], [7.295, 6.766, 8.844], [3.911, 1.141, 14.721], [9.674, 6.102, 10.862], [0.733, 4.473, 12.081], [4.053, 10.207, 8.23], [3.452, 9.07, 7.227], [10.32, 10.194, 5.595], [0.429, 7.787, 6.878], [9.6, 4.135, 7.093], [3.616, 7.027, 13.719], [4.95, 0.221, 9.448], [0.727, 4.237, 5.138], [6.988, 3.385, 11.665], [4.627, 1.779, 9.575], [3.657, 9.682, 12.123], [1.226, 7.245, 8.227], [0.24, 4.218, 8.211], [3.97, 4.14, 10.847], [5.361, 7.169, 6.71], [0.87, 9.965, 8.05], [9.397, 2.346, 5.104], [10.503, 7.51, 10.965], [0.677, 1.0, 10.09], [4.699, 8.564, 6.323], [6.276, 4.55, 12.636], [9.644, 3.925, 5.506], [10.428, 0.563, 8.725], [8.858, 5.17, 16.164], [8.592, 3.79, 11.678], [4.219, 6.012, 6.642], [7.773, 5.666, 7.737], [6.551, 6.678, 5.718], [1.302, 0.723, 11.574], [6.365, 3.517, 10.151], [10.263, 3.775, 9.678], [0.819, 9.331, 6.55], [9.74, 8.691, 11.697], [2.749, 7.837, 8.065], [1.814, 3.294, 5.984], [1.225, 7.136, 11.97], [2.082, 9.761, 11.768], [5.232, 0.758, 15.626], [0.188, 5.979, 14.192], [8.297, 8.868, 12.443], [6.019, 4.172, 6.373], [0.948, 5.666, 8.323], [7.766, 9.574, 9.597], [6.465, 10.344, 9.031], [9.992, 1.498, 7.472], [4.037, 8.068, 12.496], [1.41, 1.772, 5.574], [4.783, 3.382, 9.677], [2.364, 9.515, 6.099], [7.235, 5.285, 6.228], [4.096, 0.1, 13.422], [2.541, 1.736, 11.648], [0.621, 7.899, 9.567], [9.86, 4.508, 11.053], [1.111, 5.875, 12.911], [4.112, 3.984, 8.29], [5.928, 7.349, 8.237], [10.37, 1.303, 5.89], [6.988, 6.176, 10.274], [0.355, 0.95, 12.851], [1.483, 3.366, 7.582], [8.203, 8.129, 8.948], [4.58, 9.971, 10.847], [3.626, 9.601, 17.474], [9.021, 0.015, 9.31], [8.346, 4.826, 5.111], [9.103, 9.384, 19.595], [3.615, 5.268, 21.688], [10.613, 0.017, 21.685], [7.08, 9.621, 17.73], [7.113, 7.795, 21.498], [2.039, 5.023, 16.158], [10.435, 3.105, 15.215], [10.541, 7.973, 19.298], [2.45, 1.07, 15.393], [10.607, 4.581, 17.842], [0.912, 7.074, 17.46], [10.614, 3.794, 23.073], [1.826, 6.695, 19.87], [8.862, 2.5, 23.445], [4.984, 6.522, 19.823], [1.864, 1.13, 21.967], [7.137, 1.675, 17.76], [5.363, 7.752, 23.453], [3.615, 3.792, 23.07], [8.758, 1.044, 15.729], [5.366, 1.129, 21.967], [4.111, 2.755, 14.139], [8.952, 6.646, 19.952], [8.878, 1.499, 19.789], [3.612, 2.541, 21.484], [7.388, 8.305, 19.256], [6.898, 3.056, 14.888], [1.868, 4.94, 23.504], [3.614, 0.014, 21.682], [8.864, 6.386, 21.985], [1.863, 2.5, 23.438], [3.51, 6.973, 17.762], [2.242, 8.283, 16.642], [8.864, 10.197, 23.501], [10.615, 5.27, 21.692], [8.64, 5.682, 18.134], [10.613, 9.049, 23.08], [5.4, 0.253, 17.955], [7.1, 4.245, 17.89], [5.364, 2.499, 23.439], [10.606, 2.545, 21.486], [1.991, 0.508, 17.944], [5.364, 4.939, 23.503], [5.445, 4.287, 14.549], [10.605, 7.796, 21.498], [8.861, 7.754, 23.46], [7.708, 7.482, 12.987], [7.113, 2.543, 21.485], [7.354, 9.299, 11.158], [8.863, 1.133, 21.97], [2.007, 5.433, 18.23], [5.366, 6.381, 21.981], [7.115, 3.792, 23.073], [6.779, 1.957, 12.352], [5.465, 3.928, 19.675], [6.828, 6.698, 18.148], [7.187, 2.792, 19.449], [3.614, 9.048, 23.076], [7.116, 5.268, 21.69], [1.865, 10.195, 23.498], [10.573, 2.885, 19.423], [5.363, 10.195, 23.499], [1.861, 7.753, 23.452], [8.866, 4.941, 23.505], [3.69, 8.114, 19.433], [3.648, 2.844, 19.462], [7.114, 9.047, 23.079], [1.907, 1.372, 19.812], [1.864, 6.382, 21.981], [7.115, 0.015, 21.685], [3.612, 7.793, 21.496], [3.696, 4.377, 18.128], [8.879, 0.245, 17.858], [7.039, 0.951, 14.173], [3.681, 1.614, 17.888], [5.419, 5.311, 18.215], [5.423, 1.367, 19.765], [6.143, 6.669, 12.042], [8.336, 9.992, 13.562], [1.762, 9.189, 19.022], [2.88, 3.501, 12.378], [0.887, 9.818, 16.554], [5.365, 9.181, 19.412], [0.239, 4.838, 15.756], [9.078, 7.685, 17.856], [1.828, 3.894, 19.623], [8.264, 3.031, 16.335], [5.004, 6.281, 13.972], [5.316, 5.089, 16.302], [0.272, 0.905, 14.907], [2.698, 5.669, 13.289], [8.879, 4.003, 19.508], [0.228, 1.645, 17.792], [2.805, 7.836, 14.819]]}, "run_times": ["melt and quench of 2 cells with the learned potential PET-MAD, 64 runs (166 atoms): 2,061 to 5,567 s each on 4 vCPUs (AMD EPYC, Intel Xeon).", "r²SCAN relaxation in VASP, 128 runs (166 atoms): 935 to 7,889 s each on 16 vCPUs (AMD EPYC, Intel Xeon).", "HSE06 single point in VASP, 4 runs (166 atoms): 1,552 to 1,945 s each on 16 vCPUs (AMD EPYC)."]}